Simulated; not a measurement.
{"formula": "CH3O3PSn", "space_group": "P2_1/c", "property": "spin–orbit splittings at the band edges", "method": {"name": "r²SCAN with spin–orbit coupling", "program": "dft", "known_error": "In our tests on 11 semiconductors with no atom heavier than tellurium, r²SCAN's split-off energies were typically 5% under the measured ones (in Carrier and Wei, arXiv:cond-mat/0403409), while its gaps are usually too narrow, and its spin splittings have had only one test against measurement (Sakano et al., arXiv:1205.3005)."}, "notes": ["The bands, and so the gap, were made self-consistent with spin–orbit coupling, with no atom moved.", "The crystal has an inversion, which with time reversal keeps every level twofold, so no band's spins are split.", "Coordinates of k are in the reciprocal axes of the conventional cell.", "The remaining notes are on the crystal's structure and ground state.", "The gap in r²SCAN+rVV10 is typically 20 to 30% too narrow, by our tests."], "structure": {"cell": {"a": 4.56, "b": 15.077, "c": 6.539, "beta": 100.24}, "sites": [["Sn", "4e", 0.0681, 0.1617, 0.2743], ["H", "4e", 0.2978, 0.5372, 0.6154], ["H", "4e", 0.366, 0.0276, 0.7013], ["H", "4e", 0.3891, 0.1047, 0.9106], ["C", "4e", 0.4882, 0.5738, 0.6996], ["P", "4e", 0.3633, 0.6581, 0.8548], ["O", "4e", 0.151, 0.7176, 0.7063], ["O", "4e", 0.2125, 0.6123, 0.0179], ["O", "4e", 0.3613, 0.212, 0.5409]], "relaxed_in": "r²SCAN+rVV10", "starting_structure": "a measured one from the Crystallography Open Database"}, "values": {"r²SCAN_gap_without_the_coupling_eV": 4.19, "r²SCAN_gap_with_the_coupling_eV": 4.17, "valence_top_at": "zone-boundary point k = (0.5, 0, 0)", "conduction_bottom_at": "zone-boundary point k = (0.5, 0, 0)", "valence_spin_splitting_meV": 0, "valence_spin_splitting_coefficient_α_eV_Å": 0, "conduction_spin_splitting_meV": 0, "conduction_spin_splitting_coefficient_α_eV_Å": 0}, "ground_state": {"method": "r²SCAN+rVV10", "program": "dft", "energy_above_hull_meV_per_atom": 0, "magnetic_order": "none"}, "notes_on_the_results": {"notes": ["Without the coupling, neither edge is a threefold level that lies clear of the other bands, so no split-off energy is given."]}, "run_times": {"this_property": ["r²SCAN single point (36 atoms, 20 k-points): 15 s on 4 vCPUs (AMD EPYC).", "r²SCAN single point (36 atoms, 96 k-points): 16 s on 16 vCPUs (AMD EPYC).", "r²SCAN single point with band energies, 3 runs (36 atoms, 20 k-points): from 12 s (bands at 35 k-points) to 19 s (bands at 63 k-points) on 16 vCPUs (AMD EPYC), summing to 46 s.", "r²SCAN+SOC single point with band energies (36 atoms, 20 k-points, with a search for the band edges over many further k-points): 25 s on 16 vCPUs (AMD EPYC).", "Together these used 24 vCPU-minutes."]}}